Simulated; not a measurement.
{"formula": "SrHBr", "space_group": "P4/nmm", "property": "spin–orbit splittings at the band edges", "method": {"name": "r²SCAN with spin–orbit coupling", "program": "dft", "known_error": "In our tests on 11 semiconductors with no atom heavier than tellurium, r²SCAN's split-off energies were typically 5% under the measured ones (in Carrier and Wei, arXiv:cond-mat/0403409), while its gaps are usually too narrow, and its spin splittings have had only one test against measurement (Sakano et al., arXiv:1205.3005)."}, "notes": ["The bands, and so the gap, were made self-consistent with spin–orbit coupling, with no atom moved.", "The crystal has an inversion, which with time reversal keeps every level twofold, so no band's spins are split.", "The remaining notes are on the crystal's structure and ground state.", "The gap in r²SCAN is typically 20 to 30% too narrow, by our tests."], "structure": {"origin_choice": 2, "cell": {"a": 4.225, "c": 7.329}, "sites": [["Sr", "2c", 0.25, 0.25, 0.1866], ["H", "2a", 0.75, 0.25, 0], ["Br", "2c", 0.25, 0.25, 0.6531]], "relaxed_in": "r²SCAN", "starting_structure": "a calculated one from the Materials Project"}, "values": {"r²SCAN_gap_without_the_coupling_eV": 4.27, "r²SCAN_gap_with_the_coupling_eV": 4.24, "valence_top_at": "Z", "conduction_bottom_at": "Z", "valence_spin_splitting_meV": 0, "valence_spin_splitting_coefficient_α_eV_Å": 0, "conduction_spin_splitting_meV": 0, "conduction_spin_splitting_coefficient_α_eV_Å": 0}, "ground_state": {"method": "r²SCAN", "program": "dft", "energy_above_hull_meV_per_atom": 0, "magnetic_order": "none"}, "notes_on_the_results": {"notes": ["Without the coupling, neither edge is a threefold level that lies clear of the other bands, so no split-off energy is given."]}, "run_times": {"this_property": ["r²SCAN+SOC single point with band energies (6 atoms, 64 k-points, with a search for the band edges over many further k-points): 5 s on 16 vCPUs (AMD EPYC)."]}}